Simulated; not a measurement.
{"formula": "NiIrCuGe", "space_group": "F-43m", "property": "band gap", "method": {"name": "HSE06, without phonons or spin–orbit coupling", "program": "dft", "known_error": "In our tests HSE06 closed several narrow gaps, of up to 0.3 eV, and an optical one of 0.75 eV. A zero can also be false where the real crystal has a lower symmetry."}, "structure": {"cell": {"a": 5.851}, "sites": [["Ni", "4a", 0, 0, 0], ["Ir", "4b", 0.5, 0.5, 0.5], ["Cu", "4c", 0.25, 0.25, 0.25], ["Ge", "4d", 0.75, 0.75, 0.75]], "relaxed_in": "r²SCAN", "starting_structure": "a calculated one from the Alexandria database"}, "values": {"band_gap_eV": 0.0, "band_gap_with_spin_orbit_eV": null}, "ground_state": {"method": "r²SCAN", "program": "dft", "energy_above_hull_meV_per_atom": 76, "band_gap_eV": 0.0, "band_gap_with_spin_orbit_eV": 0.0, "magnetic_order": "none"}, "notes_on_the_results": {"notes": ["HSE06 with spin–orbit coupling wasn't run, since so plain a metal would have no gap with it either."]}, "run_times": {"this_property": ["HSE06 single point with band energies (4 atoms, 7×7×7 k-mesh, bands at 9 k-points): 20 s on 16 vCPUs (Intel Xeon)."]}}